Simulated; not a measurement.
{"formula": "CaAs", "space_group": "P6_3/mmc", "property": "electric field gradients and quadrupole couplings", "method": {"name": "r²SCAN+rVV10", "program": "dft", "known_error": "These runs use's own PAW data, which differ from the ground state's."}, "notes": ["The gradients are for atoms at rest. Vzz is the tensor's principal value of largest size. A coupling is the size of eQVzz/h, for the isotope's tabulated quadrupole moment Q (Stone, IAEA, INDC(NDS)-0833, 2021).", "The remaining notes are on the crystal's structure and ground state.", "A measured crystal that otherwise matches it is reported with a distortion to a lower symmetry, which the calculated one lacks."], "caution": "Some of these results are doubtful; see the notes after them.", "values": {"sites": {"Ca": {"Vzz_1e21_V_per_m2": -0.4, "asymmetry": 0.0, "isotope": "43Ca", "quadrupole_coupling_size_MHz": 0.392, "highest_NQR_line_MHz": 0.084}, "As": {"Vzz_1e21_V_per_m2": 33.3, "asymmetry": 0.0, "Vzz_axis": "along c (towards a neighbouring As)", "isotope": "75As", "quadrupole_coupling_size_MHz": 250, "highest_NQR_line_MHz": 125}}}, "structure": {"cell": {"a": 4.557, "c": 5.729}, "sites": [["Ca", "2c", "1/3", "2/3", 0.25], ["As", "2a", 0, 0, 0]], "relaxed_in": "r²SCAN+rVV10", "starting_structure": "a calculated one from the Alexandria database"}, "ground_state": {"method": "r²SCAN+rVV10", "program": "dft", "energy_above_hull_meV_per_atom": null, "magnetic_order": "none"}, "notes_on_the_results": {"notes": ["By Löwdin's projections in the DFT code, As's p orbital along the axis of Vzz holds 0.93 electrons, and the two across it 1.52 each on average. These counts move charge from anions to cations, so they compare only between sites with like neighbours, and to about 0.03 electron. In our tests such counts followed large changes of a gradient, but not always those of about 10%.", "At Ca, a coarser mesh of k-points may change the gradient by up to a quarter, or by 0.04 × 10²¹ V/m² where it is small.", "The remaining notes are on the crystal's structure and ground state.", "We don't give the energy above the hull, which is in doubt."]}, "run_times": {"this_property": ["r²SCAN+rVV10 single point with electric field gradients (4 atoms, 12,500 k-points): 60 s on 4 vCPUs (Intel Xeon).", "r²SCAN+rVV10 single point with electric field gradients on a coarser k-mesh as a check (4 atoms, 4,536 k-points): 34 s on 4 vCPUs (Intel Xeon).", "r²SCAN+rVV10 single point (4 atoms, 448 k-points): 6 s on 4 vCPUs (AMD EPYC).", "Together these used 6.7 vCPU-minutes."]}}